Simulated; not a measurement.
{"material": "amorphous SiO₂/largely crystalline HfO₂ with an oxide layer of 50% P and 50% V, at 10.9×10¹⁴ cations/cm²", "family": "thinner and thicker dipole layers between amorphous silica and largely crystalline hafnia", "design": {"dopant": "P", "codopant": "V", "share": 50, "cations": 12}, "added_cations_1e14_per_cm2": {"P": 5.44, "V": 5.44}, "method": "Learned potentials made this structure. NEP89 quenched the two films, and PET-MAD relaxed them, and then, with every mass set to 25 u, melted the middle of the stack at 5000 K, held it at 3200 K for 4.5 ps, cooled it to 1400 K in 9 ps and then to 100 K, and relaxed it. r²SCAN at 500 eV (PAW, Γ point, dipole correction) then relaxed it for up to 12 steps, towards 0.12 eV/Å. Atoms tagged 0 stayed where the potentials put them, and those tagged 2 moved as one body. The undoped stacks' and crystalline oxides' values were calculated beforehand in the DFT code, with the same PAW files. A threshold shift is the vacuum step of a blank, which is the same stack with a layer of HfO₂, less this stack's. In trials with P alone, at eight cations a cell, no chain of bonds joined the silica to the hafnia in 3 of 16 cells. The shift of such a cell is that of two separate faces with the oxide between them, and not of a bonded gate stack. The blank's layer has as many cations as this one. What HSE06 adds to the blank is taken from a blank with eight. No cell was tested for whether bonds still join the silica to the hafnia.", "check_against_measurements": "At this dose the method failed its check. With La, Al and Y, mean shifts from the blank were 0.37 V off, where predicting no shift gives 0.29, though the three came out in the measured order. From the stack with no layer, which wasn't the check's zero, they were 0.20 V off. The measured values were interpolated or scaled from other doses, and the other elements and quantities are unchecked at this one. No measured shift was compared for P. No measured shift was compared for V.", "limits": "There is no silicon channel, gate metal or fixed charge, and the layer was put at the interface by hand. The potentials have no explicit long-range electrostatics. PET-MAD's energies favour large dipoles more than r²SCAN's do, so it probably exaggerates differences between layers. The slab's free faces can set its gap. The melt's height is fixed by an assumed volume for each oxide, which the added thickness mostly repeats.", "note": "This is one small glass. Its step scatters from glass to glass by 0.6 to 1.2 V, depending on the layer, so only the mean of many is a prediction. A state's shares are as the DFT code divides it among the atoms, and another division would give other shares.", "zero_of_the_shifts": "The blank only adds HfO₂ to HfO₂, which should shift nothing, yet its vacuum step lies 0.41 ± 0.05 V from that of the stack with no layer, for an unknown cause. So the zero of these shifts is unsure by about that much, and those from the blank were mostly more negative than the measured ones.", "r2SCAN": {"vacuum_step_hafnia_less_silica_eV": -2.923, "slab_gap_eV": 1.725, "highest_filled_state_shares": {"Si": 0.04, "O": 0.95, "Hf": 0.0, "P": 0.0, "V": 0.01}, "lowest_empty_state_shares": {"Si": 0.0, "O": 0.29, "Hf": 0.03, "P": 0.01, "V": 0.67}, "threshold_shift_V": 1.203, "largest_force_left_eV_per_angstrom": 0.315, "dopants": {"P": {"effective_coordination_number": 3.93, "oxygen_bond_angstrom": 1.535, "share_of_its_oxygens_on_Si": 0.13, "share_of_its_oxygens_on_Hf": 0.52}, "V": {"effective_coordination_number": 3.65, "oxygen_bond_angstrom": 1.711, "share_of_its_oxygens_on_Si": 0.22, "share_of_its_oxygens_on_Hf": 0.22}}, "Si_O_Si_bridges": 42, "oxygens_on_one_Si": 12, "O_O_bonds": 0}, "structure_from_the_learned_potentials": {"cell_angstrom": [10.5, 10.5, 32.0], "elements": "Si O O Si Si O O O O Si O O O Si O Si O Si O O O O Si O Si Si Si Si O O Si O O O Si Si Si Si O O O O Si O O O Si O O O O O O O O Si O O O O O O O O O Si O Si O Si O Si O O O Hf O O Hf O Hf Hf Hf O O Hf Hf O Hf O O O Hf O Hf O O O O O Hf Hf O O Hf O Hf O O O O O O Hf Hf O O Hf O O O O O Hf O Hf O O O Hf O Hf O O O Hf Hf O O Hf O O O O P O O V P O O V O O O O O P O O O O O V O O P P P V O O O O O O V O V O O O O O O O", "tags": "011110101110101011011100011100110011010010000101001111111101111000100001212211212121211222211211112122212211112111122122121122222212211212112121111111111111111111111111111111111111111111", "positions_angstrom": [[6.169, 8.598, 8.423], [0.848, 10.174, 11.206], [9.86, 3.171, 9.657], [9.86, 9.935, 10.722], [7.966, 6.617, 12.286], [3.147, 6.063, 6.664], [2.424, 6.693, 11.416], [7.966, 6.501, 5.92], [5.371, 8.109, 9.742], [7.45, 9.43, 12.634], [9.409, 6.25, 12.958], [3.481, 0.656, 8.084], [8.128, 3.145, 16.456], [1.668, 5.991, 7.354], [4.436, 3.16, 11.765], [1.436, 3.488, 6.055], [3.831, 1.299, 15.981], [2.449, 0.656, 21.103], [7.749, 8.847, 8.614], [1.102, 5.23, 13.949], [5.014, 1.228, 10.094], [10.405, 5.798, 10.422], [9.06, 3.06, 6.4], [9.16, 4.525, 7.045], [2.323, 1.757, 8.271], [0.065, 4.162, 10.697], [3.867, 6.289, 12.088], [1.549, 5.975, 10.278], [2.502, 4.258, 5.042], [5.231, 5.897, 5.264], [8.718, 7.748, 9.389], [6.723, 3.766, 10.317], [0.892, 1.212, 8.793], [1.892, 6.64, 8.834], [4.922, 8.772, 11.149], [10.104, 4.884, 13.441], [6.396, 6.218, 6.408], [2.359, 10.304, 11.662], [6.425, 4.864, 7.345], [9.197, 1.808, 7.434], [7.446, 7.9, 13.135], [5.918, 7.503, 7.264], [6.14, 3.351, 6.768], [2.119, 2.193, 6.719], [5.834, 2.175, 7.838], [3.069, 2.752, 9.322], [3.899, 4.96, 5.691], [3.506, 9.507, 10.854], [10.445, 3.09, 5.46], [4.702, 3.563, 6.019], [1.734, 1.147, 14.922], [2.843, 1.463, 19.802], [1.695, 4.346, 10.563], [10.124, 3.822, 12.212], [4.623, 7.698, 12.332], [3.811, 2.182, 10.683], [4.817, 5.477, 11.077], [9.173, 0.636, 9.87], [7.493, 2.953, 5.886], [3.641, 5.457, 13.485], [8.014, 7.073, 10.701], [10.003, 8.594, 9.845], [9.959, 4.858, 17.036], [9.209, 6.753, 8.252], [0.376, 6.528, 6.433], [5.028, 0.92, 8.502], [8.875, 9.708, 11.955], [9.854, 1.72, 8.916], [5.696, 10.062, 8.002], [9.309, 6.097, 6.803], [1.32, 4.409, 7.415], [2.552, 4.999, 14.563], [7.33, 10.287, 25.14], [7.032, 2.669, 20.991], [2.076, 2.551, 26.906], [5.58, 3.923, 25.431], [5.455, 3.753, 23.387], [8.435, 8.13, 17.005], [3.832, 6.506, 26.534], [3.266, 7.946, 20.481], [2.08, 3.921, 25.433], [1.673, 8.472, 19.202], [9.079, 9.173, 25.433], [1.573, 1.298, 22.364], [5.583, 5.361, 26.957], [7.289, 8.458, 22.63], [0.784, 6.875, 23.151], [7.329, 7.761, 24.949], [0.332, 6.508, 26.534], [0.327, 7.76, 24.949], [9.08, 7.802, 26.907], [5.465, 8.864, 23.313], [4.321, 1.634, 23.088], [5.582, 0.111, 26.956], [4.916, 6.579, 19.858], [9.019, 3.574, 23.337], [3.61, 9.238, 15.456], [2.628, 6.441, 22.922], [2.077, 7.801, 26.909], [7.779, 5.56, 15.913], [2.079, 9.172, 25.435], [7.332, 6.508, 26.533], [3.825, 7.76, 24.95], [3.678, 10.451, 21.94], [0.33, 1.258, 26.531], [0.33, 10.286, 25.143], [0.381, 3.111, 22.596], [8.026, 6.762, 22.169], [2.11, 3.882, 23.349], [10.221, 9.17, 18.543], [0.326, 2.51, 24.947], [5.881, 4.816, 20.422], [4.884, 6.528, 21.987], [7.712, 2.099, 22.783], [9.37, 6.214, 20.87], [9.08, 0.111, 26.957], [3.824, 2.51, 24.947], [3.719, 0.875, 18.161], [0.332, 5.037, 25.144], [2.081, 0.11, 26.957], [1.838, 8.965, 23.3], [5.577, 2.553, 26.902], [3.878, 2.83, 21.689], [3.736, 8.174, 22.484], [2.083, 5.36, 26.958], [3.83, 1.259, 26.532], [9.077, 2.553, 26.903], [3.83, 5.036, 25.143], [5.578, 7.802, 26.905], [9.08, 3.924, 25.431], [6.293, 1.793, 15.532], [7.331, 1.259, 26.53], [3.829, 10.286, 25.143], [7.685, 9.569, 18.823], [0.844, 6.179, 19.862], [5.58, 9.174, 25.432], [3.93, 4.699, 22.46], [7.326, 2.512, 24.946], [0.04, 5.278, 22.295], [0.198, 10.02, 22.434], [9.081, 5.361, 26.957], [9.024, 9.255, 23.336], [7.331, 5.038, 25.141], [6.197, 8.183, 20.492], [2.49, 2.091, 15.864], [5.37, 4.145, 16.568], [6.335, 6.615, 18.332], [1.714, 4.736, 19.728], [2.524, 6.157, 17.358], [5.913, 7.563, 15.869], [7.122, 3.622, 18.621], [5.959, 4.162, 11.623], [1.302, 10.026, 20.67], [7.374, 10.076, 21.223], [9.35, 4.139, 14.652], [8.431, 4.562, 20.406], [2.822, 5.945, 15.871], [6.578, 9.615, 19.978], [5.418, 1.891, 17.976], [2.788, 9.631, 18.214], [8.749, 7.38, 19.373], [0.049, 7.97, 21.657], [7.013, 5.342, 12.522], [3.281, 10.451, 14.514], [7.362, 0.009, 13.835], [2.673, 3.467, 15.156], [8.881, 4.437, 16.13], [8.857, 8.545, 18.41], [7.075, 3.911, 20.082], [6.26, 1.375, 13.933], [3.23, 5.098, 20.436], [9.543, 1.267, 22.372], [2.688, 1.367, 11.519], [6.11, 1.015, 23.14], [2.109, 2.15, 17.329], [3.769, 6.567, 18.129], [6.335, 2.973, 17.018], [2.401, 9.732, 13.186], [7.001, 6.913, 16.785], [5.385, 10.318, 19.447], [0.9, 3.506, 20.569], [6.175, 9.675, 11.653], [4.67, 0.643, 13.637], [2.072, 4.775, 17.96], [1.474, 7.231, 17.534], [6.595, 2.672, 12.961]]}, "structure_after_r2SCAN": {"cell_angstrom": [10.5, 10.5, 32.0], "elements": "Si O O Si Si O O O O Si O O O Si O Si O Si O O O O Si O Si Si Si Si O O Si O O O Si Si Si Si O O O O Si O O O Si O O O O O O O O Si O O O O O O O O O Si O Si O Si O Si O O O Hf O O Hf O Hf Hf Hf O O Hf Hf O Hf O O O Hf O Hf O O O O O Hf Hf O O Hf O Hf O O O O O O Hf Hf O O Hf O O O O O Hf O Hf O O O Hf O Hf O O O Hf Hf O O Hf O O O O P O O V P O O V O O O O O P O O O O O V O O P P P V O O O O O O V O V O O O O O O O", "tags": "011110101110101011011100011100110011010010000101001111111101111000100001212211212121211222211211112122212211112111122122121122222212211212112121111111111111111111111111111111111111111111", "positions_angstrom": [[6.169, 8.598, 8.423], [0.758, 10.254, 11.338], [9.866, 3.158, 9.699], [9.793, 9.977, 10.781], [7.866, 6.751, 12.271], [3.147, 6.063, 6.664], [2.317, 6.783, 11.438], [7.966, 6.501, 5.92], [5.345, 8.211, 9.775], [7.333, 9.588, 12.68], [9.345, 6.434, 12.881], [3.481, 0.656, 8.084], [8.206, 3.628, 16.704], [1.668, 5.991, 7.354], [4.423, 3.22, 11.745], [1.436, 3.488, 6.055], [3.728, 1.648, 16.13], [2.27, 1.412, 21.233], [7.749, 8.847, 8.614], [0.968, 5.415, 14.005], [4.984, 1.262, 10.092], [10.368, 5.819, 10.394], [9.06, 3.06, 6.4], [9.16, 4.525, 7.045], [2.323, 1.757, 8.271], [0.04, 4.195, 10.716], [3.753, 6.451, 12.149], [1.512, 6.006, 10.279], [2.502, 4.258, 5.042], [5.231, 5.897, 5.264], [8.711, 7.754, 9.39], [6.638, 3.946, 10.323], [0.892, 1.212, 8.793], [1.892, 6.64, 8.834], [4.846, 8.9, 11.154], [10.001, 5.072, 13.415], [6.396, 6.218, 6.408], [2.292, 10.437, 11.704], [6.425, 4.864, 7.345], [9.197, 1.808, 7.434], [7.34, 8.035, 13.12], [5.918, 7.503, 7.264], [6.14, 3.351, 6.768], [2.119, 2.193, 6.719], [5.834, 2.175, 7.838], [3.065, 2.802, 9.283], [3.899, 4.96, 5.691], [3.401, 9.596, 10.882], [10.445, 3.09, 5.46], [4.702, 3.563, 6.019], [1.663, 1.516, 15.0], [2.681, 2.21, 19.941], [1.676, 4.384, 10.605], [10.066, 3.942, 12.249], [4.536, 7.842, 12.348], [3.795, 2.248, 10.651], [4.689, 5.592, 11.161], [9.149, 0.638, 9.852], [7.493, 2.953, 5.886], [3.514, 5.743, 13.606], [7.926, 7.112, 10.675], [9.96, 8.608, 9.948], [10.369, 5.008, 16.754], [9.209, 6.753, 8.252], [0.376, 6.528, 6.433], [5.028, 0.92, 8.502], [8.759, 9.85, 11.996], [9.854, 1.72, 8.916], [5.696, 10.062, 8.002], [9.309, 6.097, 6.803], [1.32, 4.409, 7.415], [2.403, 5.32, 14.675], [7.162, 11.118, 25.313], [6.938, 3.47, 21.143], [1.909, 3.383, 27.079], [5.413, 4.754, 25.604], [5.304, 4.582, 23.555], [8.326, 8.772, 17.176], [3.664, 7.338, 26.706], [3.099, 8.66, 20.545], [1.912, 4.753, 25.606], [1.55, 9.223, 19.255], [8.912, 10.004, 25.606], [1.405, 2.058, 22.511], [5.415, 6.192, 27.13], [7.121, 9.288, 22.806], [0.653, 7.654, 23.347], [7.161, 8.592, 25.122], [0.164, 7.339, 26.706], [0.16, 8.591, 25.122], [8.912, 8.634, 27.079], [5.284, 9.65, 23.465], [4.139, 2.393, 23.26], [5.414, 0.943, 27.129], [4.801, 7.288, 19.899], [8.848, 4.408, 23.512], [3.479, 9.576, 15.612], [2.5, 7.244, 23.07], [1.91, 8.633, 27.081], [8.15, 6.102, 16.274], [1.912, 10.003, 25.608], [7.164, 7.339, 26.706], [3.657, 8.591, 25.123], [3.513, 11.219, 22.074], [0.163, 2.09, 26.704], [0.162, 11.117, 25.316], [0.213, 3.895, 22.78], [7.792, 7.581, 22.324], [1.937, 4.69, 23.526], [10.112, 9.916, 18.607], [0.159, 3.341, 25.12], [5.682, 5.512, 20.47], [4.741, 7.308, 22.061], [7.544, 2.939, 22.96], [9.181, 7.008, 21.084], [8.912, 0.942, 27.13], [3.656, 3.341, 25.12], [3.642, 1.618, 18.332], [0.164, 5.868, 25.317], [1.913, 0.942, 27.13], [1.683, 9.763, 23.468], [5.41, 3.384, 27.075], [3.698, 3.597, 21.881], [3.586, 8.947, 22.542], [1.915, 6.191, 27.131], [3.663, 2.09, 26.704], [8.91, 3.384, 27.075], [3.663, 5.867, 25.316], [5.41, 8.634, 27.078], [8.913, 4.755, 25.604], [6.313, 2.224, 15.704], [7.163, 2.09, 26.702], [3.662, 11.117, 25.316], [7.582, 10.356, 18.912], [0.636, 6.905, 20.011], [5.412, 10.005, 25.605], [3.779, 5.494, 22.594], [7.158, 3.343, 25.119], [-0.132, 6.084, 22.487], [0.039, 10.8, 22.591], [8.914, 6.193, 27.13], [8.852, 10.074, 23.519], [7.164, 5.87, 25.314], [5.962, 8.999, 20.494], [2.404, 2.458, 15.952], [5.729, 4.878, 16.311], [6.298, 7.286, 18.462], [1.519, 5.466, 19.932], [2.433, 6.687, 17.462], [6.06, 7.913, 15.855], [7.016, 4.258, 18.716], [5.873, 4.305, 11.637], [1.149, 10.747, 20.827], [7.241, 10.817, 21.329], [9.097, 4.461, 14.618], [8.226, 5.424, 20.468], [2.579, 6.33, 15.982], [6.461, 10.406, 20.057], [5.041, 2.95, 17.967], [2.74, 10.324, 18.344], [8.629, 8.224, 19.603], [-0.146, 8.732, 21.897], [6.93, 5.468, 12.566], [3.191, 10.781, 14.645], [7.229, 0.156, 13.915], [2.688, 3.815, 15.248], [9.042, 4.793, 16.16], [8.737, 9.301, 18.541], [6.925, 4.653, 20.144], [6.244, 1.612, 14.107], [3.034, 5.868, 20.616], [9.374, 2.077, 22.583], [2.628, 1.484, 11.479], [5.949, 1.826, 23.3], [1.963, 2.634, 17.386], [3.759, 7.026, 18.136], [6.34, 3.581, 16.986], [2.421, 10.018, 13.278], [7.069, 7.376, 16.922], [5.349, 11.241, 19.521], [0.692, 4.237, 20.776], [6.049, 9.837, 11.72], [4.631, 0.986, 13.829], [1.94, 5.385, 18.212], [1.48, 7.846, 17.676], [6.559, 2.798, 13.025]]}, "run_times": ["melt and quench of 2 cells with the learned potential PET-MAD, 64 runs (186 atoms): 2,482 to 6,458 s each on 4 vCPUs (AMD EPYC, Intel Xeon).", "r²SCAN relaxation, 127 runs (186 atoms): 178 to 1,046 s each on 16 vCPUs (AMD EPYC, Intel Xeon).", "HSE06 single point, 4 runs (186 atoms): 775 to 1,343 s each on 16 vCPUs (AMD EPYC, Intel Xeon)."]}